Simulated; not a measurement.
{"formula": "HoTaO4", "space_group": "C2/c", "property": "point defect", "of": {"defect": "F on O's site", "site": ["O", "8f", 0.1587, 0.2894, 0.6604]}, "method": {"name": "HSE06 supercell at one k-point, with the atoms held where r²SCAN left them after a search in PBEsol, and corrected for its size", "program": "VASP 6.6.1, with our DFT code for the band gap and the permittivities, and pydefect 0.10.1 for the correction"}, "notes": ["Charges from +1 to −1 were calculated, in a supercell of 60 atoms whose images lie 9.8 Å apart. There, at one mean-value k-point, away from Γ, VASP relaxed twelve defect structures with PBEsol, and then, with r²SCAN, the best at each charge that the defect held. A relaxation stops, often at its first step in the second functional, once it is predicted to gain under 4 meV more in the first or 8 meV in the second, and that gain is counted. One that runs out of steps may have up to 50 meV left. The size correction (after Kumagai and Oba) uses a static permittivity of 13 to 29 by axis. Of two sites it is on the one that is lowest at a charge of +1, by 0.29 eV in PBEsol. Its other charges were started only there, and on another site its levels may differ.", "Only the nearest neighbours are listed, so longer bonds may be left out.", "The remaining notes are on the crystal's structure and ground state.", "Ho is calculated as trivalent, with its 4f electrons held in the core, so their moment and levels are left out. Its PAW file is pslibrary's, regenerated with an added f projector that was set by agreement with VASP.", "The gap in r²SCAN is usually too narrow, but the 4f levels that are left out, above all Pr's and Tb's, can really lie inside a wide gap, and make the real one narrower still.", "The ground state's values with spin–orbit coupling are our DFT code's without it, plus the changes that VASP finds in r²SCAN, since our DFT code can't add it with our PAW files that hold 4f electrons in the core."], "caution": "Some of these results are doubtful; see the notes after them.", "values": {"host_band_gap_eV": 5.72, "stable_charges": [1, 0, -1], "transition_levels": [{"charges": "+1/0", "above_valence_band_eV": 4.76, "below_conduction_band_eV": 0.96}, {"charges": "0/-1", "above_valence_band_eV": 4.97, "below_conduction_band_eV": 0.74}]}, "structure": {"cell": {"a": 6.963, "b": 10.901, "c": 5.048, "beta": 130.83}, "sites": [["Ho", "4e", 0, 0.1312, 0.25], ["Ta", "4e", 0, 0.6026, 0.25], ["O", "8f", 0.1587, 0.2894, 0.6604], ["O", "8f", 0.2442, 0.4687, 0.2133]], "relaxed_in": "r²SCAN", "starting_structure": "a calculated one from the Materials Project"}, "ground_state": {"method": "r²SCAN", "program": "our DFT code", "energy_above_hull_meV_per_atom": 0, "magnetic_order_without_4f_moments": "none"}, "notes_on_the_results": {"notes": ["VASP then ran HSE06 on four of the defect's structures and on the perfect cell, with the atoms held. Those are the states that were stable in r²SCAN or might become so, and the hybrid hasn't tested any other charge. The valence-band top is the perfect cell's highest level, moved by r²SCAN's step from its k-point to the true top, and the gap of 5.7 eV is HSE06's by our DFT code. These values leave out spin–orbit coupling, which narrows the ground state's gap by 0.04 eV. The 4f electrons of Ho are held in the core, so any band edge, level or trapping that they would bring is left out.", "As the Fermi level rises through the gap, the defect's charge goes from +1 to 0, then −1. (+1/0) lies 4.76 eV above the valence-band top and 0.96 eV below the conduction-band bottom. (0/−1) lies 4.97 eV above the valence-band top and 0.74 eV below the conduction-band bottom.", "Counting from the valence-band top, the study from r²SCAN's energies, in the same gap, has (+1/0) at 4.39 eV; (0/−1) unsettled at 5.36 eV. That study's energy at a charge of 0 isn't plain r²SCAN's, whose self-interaction tends to spread a carrier. The trapped electron's energy is taken from its orbital, as calculated in the same structure without that carrier.", "At a charge of +1, it has 1 Ta at 2.05 Å and 2 Ho at 2.37 to 2.41 Å, where O had 1 Ta at 1.86 Å and 2 Ho at 2.28 to 2.34 Å. At a charge of 0, with one unpaired electron and 85% of the atoms' spin on one Ta, it has 1 Ta at 2.10 Å and 2 Ho at 2.32 to 2.36 Å, where O had 1 Ta at 1.86 Å and 2 Ho at 2.28 to 2.34 Å. At a charge of −1, it has 1 Ta at 2.26 Å, 2 Ho at 2.30 to 2.45 Å and 2 O at 2.61 to 2.75 Å, where O had 1 Ta at 1.86 Å, 2 Ho at 2.28 to 2.34 Å and 2 O at 2.68 to 2.78 Å.", "With self-interaction taken out, the study in r²SCAN traps an electron 1.33 eV from the conduction-band bottom, at a charge of 0. Methods can differ by half an eV or more on such a carrier, even on one structure.", "The charge 0 is stable by only 0.10 eV, which is within this method's error, so it may not be stable at all. In the study in r²SCAN, the last electron at a charge of −1 is bound hardly more deeply, if at all, than one that traps itself in the perfect crystal, which gains 0.63 eV with its self-interaction avoided. So it may belong or pass to the host, and that charge may not be stable. In such a compound of Ta, HSE06's gap may be too wide as well as too narrow, and the levels' depths err with it.", "Another form of this crystal is 3 meV per atom lower, so this one may be unstable to a distortion that this supercell can't hold."], "on_the_method": {"known_error": "Twenty donors' levels were 0.13 eV from measured ones on average, but the eight deeper than 0.1 eV were 0.3 off and the worst 1.2."}}, "run_times": {"this_property": ["Our DFT code, r²SCAN single point (12 atoms, 75 k-points): 6 s on 4 vCPUs (AMD EPYC 9R45).", "Our DFT code, HSE06 single point with band energies (12 atoms, 45 k-points, bands at 4 k-points): 52 s on 16 vCPUs (Intel Xeon).", "Our DFT code, r²SCAN single point with band energies (12 atoms, 147 k-points, bands at 4 k-points): 11 s on 4 vCPUs (Intel Xeon 6975P-C).", "Our DFT code, r²SCAN DFPT Γ-point phonons, permittivity and Born charges with their ground state (12 atoms, 75 k-points, 144-point k-mesh for the field's response in a reduced basis, 672-point k-mesh for the sum of the electric susceptibility): 11 min on 4 vCPUs (Intel Xeon 6975P-C).", "pydefect, finite-size charge corrections, 18 runs: 2 to 4 s each on 4 vCPUs (AMD EPYC), summing to 50 s.", "Its runs, timed or not, include those on the perfect crystal, and the semilocal search for the defect's structures."]}}